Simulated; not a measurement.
{"formula": "EuYbH2Br2", "space_group": "P4mm", "property": "magnetic ground state among collinear orders", "method": {"name": "r²SCAN", "program": "dft", "known_error": "On compounds whose moments are Eu's in our tests, it told rightly whether a magnet has a net moment or is an antiferromagnet in 40 of 65, gave a net moment to 25 of the 51 antiferromagnets, and gave moments to all 6 that have no magnetic order. Its competing phases and elements may have used any of our builds. Put on one zero, their energies agreed within 0.13 meV per atom in nine of ten, but about one magnetic run in fifty ended in another state."}, "notes": ["The moments are spins alone, and a site's is that within a sphere whose radius is about 0.4 of its atom's shortest bond.", "The values with spin–orbit coupling rest on a further run, with no atom moved and the spins started along c. All the others leave it out.", "r²SCAN can make the volume of a compound of divalent Eu 5% too small. r²SCAN binds trivalent Yb too weakly, by about 0.6 eV for each Yb atom beyond its usual error, and divalent YbCl₂ by 0.4, in our tests against measurement.", "r²SCAN puts europium's and ytterbium's filled 4f states too high, so the real gap may be much wider than r²SCAN's.", "With spin–orbit coupling a gap in r²SCAN is usually too narrow, so it needn't be nearer the real one than the gap without."], "caution": "Some of these results are doubtful; see the notes after them.", "structure": {"cell": {"a": 3.937, "c": 7.821}, "sites": [["Eu", "1a", 0, 0, 0], ["Yb", "1b", 0.5, 0.5, 0.3386], ["H", "2c", 0.5, 0, 0.1783], ["Br", "1a", 0, 0, 0.5], ["Br", "1b", 0.5, 0.5, 0.83]], "relaxed_in": "r²SCAN", "starting_structure": "a calculated one from the Open Quantum Materials Database"}, "values": {"magnetic_order": "ferromagnetic", "kind_of_order_is_decided_in_this_method": false, "net_moment_μB_per_formula_unit": 7.0, "magnetisation_T": 0.67, "site_moments_μB": {"Eu": 6.69}, "with_spin_orbit": {"sizes_of_spin_moments_μB": {"Eu": 6.66}, "net_spin_moment_μB_per_formula_unit": 6.99}, "without_it_on_the_same_k_points": {"sizes_of_spin_moments_μB": {"Eu": 6.69}, "net_spin_moment_μB_per_formula_unit": 7.0}, "list_of_orders": [{"order": "parallel spins", "energy_meV_per_magnetic_atom": 0}, {"order": "spins opposed in none of the Eu–Eu pairs at 3.94 Å, none at 5.57 Å and all at 7.82 Å", "energy_meV_per_magnetic_atom": 0.4}, {"order": "spins opposed in half of the Eu–Eu pairs at 3.94 Å, half at 5.57 Å and none at 7.82 Å", "energy_meV_per_magnetic_atom": 2.9}, {"order": "spins opposed in half of the Eu–Eu pairs at 3.94 Å, all at 5.57 Å and none at 7.82 Å", "energy_meV_per_magnetic_atom": 3.3}]}, "ground_state": {"method": "r²SCAN", "program": "dft", "energy_above_hull_meV_per_atom": 17}, "notes_on_the_results": {"notes": ["By their coarse meshes of k-points, the list's energies can be several meV off.", "The magnetic order is undecided, since the lowest states are too close to rank with confidence. One of them has opposed spins and no net moment, and the values are for another. The pairs that Br bridges at over 140° are Eu–Br–Eu at 7.82 Å (180°).", "This is the lowest state found from 11 collinear starts. The list's distances and energies, per Eu, are from rougher runs with fewer k-points, on the structure relaxed from parallel spins. With the full k-points, and relaxed only where that promised a gain, the best other state lies 0.4 meV per Eu higher. In the rougher runs, an opposed order at +3.5 meV per Eu has a gap in r²SCAN that is 0.06 eV wider than parallel spins'. The list leaves out further states, from +3.5 up."]}}